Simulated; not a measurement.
{"formula": "BaCuAuGe2", "space_group": "I-4m2", "property": "orbital make-up of the electronic states", "method": {"name": "r²SCAN, with Löwdin's projections of the states", "program": "our DFT code", "known_error": "In our tests on 61 crystals, our DFT code and VASP agreed within 0.05 eV on a centre and 1 point on a share nine times in ten, but another choice of orbitals often changes a share by 10 to 60% of itself, and typically moves a centre by 0.1 eV, or by 0.3 for an early metal's d and 0.7 for a metal's p."}, "notes": ["Our DFT code projects the states on free atoms' orbitals, made orthogonal by Löwdin's method, and our own script averages over energy, so counts and shares are approximate.", "A shell's centre is the mean energy of the middle 80% of its filled states, over all its element's atoms, and its marks are the means around their 10% and 90% points. Its count includes its share of the bonds, so a formally empty shell has one too.", "Energies are from the Fermi level, and states are counted down to −12 eV, or −17 for Ba 5p, Ge 4s and Ge 4p. A shell may have gaps between its marks, so its centre is a mean and needn't be a level. Weight in a distant band can pull a mark far out, and the centre too.", "Densities of states are of both spins, and are converged to about 5%, except beside narrow peaks and in dips. Those at the Fermi level are averaged over about 0.1 eV, so beside a steep edge they take in its tail.", "The rest of the states lies in shells that aren't named, such as most elements' outer s, or in no orbital, as between the atoms. Most metals' empty p shells aren't projected on, so their neighbours' counts and shares take in part of that weight.", "The empty d shell of Ba is projected on for the shares, and not for the counts.", "The d shell of Ba is wide enough to take in part of the neighbours' states, so its weight at the Fermi level can be too high.", "These states are calculated without spin–orbit coupling, which would split Au 5d and Ba 5p."], "structure": {"cell": {"a": 4.518, "c": 10.531}, "sites": [["Ba", "2a", 0, 0, 0], ["Cu", "2c", 0, 0.5, 0.25], ["Au", "2d", 0, 0.5, 0.75], ["Ge", "4e", 0, 0, 0.3726]], "relaxed_in": "r²SCAN", "starting_structure": "a calculated one from the Alexandria database"}, "values": {"filled_shells": {"Ba 5p": {"electrons_per_atom": 6.0, "centre_eV": -13.22, "lower_mark_eV": -13.5, "upper_mark_eV": -11.8}, "Cu 3d": {"electrons_per_atom": 9.8, "centre_eV": -2.84, "lower_mark_eV": -3.3, "upper_mark_eV": -2.0}, "Au 5d": {"electrons_per_atom": 9.6, "centre_eV": -5.0, "lower_mark_eV": -5.9, "upper_mark_eV": -3.3}, "Ge 4s": {"electrons_per_atom": 1.6, "centre_eV": -8.38, "lower_mark_eV": -10.2, "upper_mark_eV": -2.5}, "Ge 4p": {"electrons_per_atom": 3.3, "centre_eV": -2.77, "lower_mark_eV": -6.5, "upper_mark_eV": -0.5}}, "states_at_the_fermi_level_per_eV_per_atom": 0.35, "mean_states_per_eV_per_atom_in_ranges_from_the_fermi_level": {"−1.5 to 0 eV": 0.53, "−0.3 to 0 eV": 0.38, "0 to 0.3 eV": 0.35, "0 to 1.5 eV": 0.26}, "shares_at_the_fermi_level_percent": {"Ge 4p": 50, "Ba 5d": 22, "Cu 3d": 8, "Au 5d": 6, "Ge 4s": 5, "the rest": 9}, "states_at_the_fermi_level_per_eV_per_atom_of_its_element": {"Ba 5d": 0.38, "Cu 3d": 0.14, "Au 5d": 0.11, "Ge 4s": 0.043, "Ge 4p": 0.44}}, "ground_state": {"method": "r²SCAN", "program": "our DFT code", "energy_above_hull_meV_per_atom": 52, "magnetic_order": "none"}, "notes_on_the_results": {"notes": ["Within 1.5 eV of the Fermi level the density of states, per eV and atom and averaged over about 0.1 eV, is highest (0.72) at −0.90 eV. It stays above half of that from −2.18 to −0.08 eV, which reaches beyond those 1.5 eV. Within 1.5 eV of the Fermi level it is lowest (0.15) at +1.15 eV."]}, "run_times": {"this_property": ["Our DFT code, r²SCAN single point with density of states, 2 runs (5 atoms, 9×9×9 k-mesh, 16×16×16 k-mesh for the density of states): 57 to 61 s each on 4 vCPUs (AMD EPYC).", "Of these, the runs added for the analysis of the shells (methods run: r²SCAN) used 3.8 vCPU-minutes.", "Of these, the runs added for the analysis of the Fermi level (methods run: r²SCAN) used 4.1 vCPU-minutes.", "A calculation may also rest on runs that weren't added for it."]}}